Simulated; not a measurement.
{"formula": "CdSb", "space_group": "Pbca", "property": "the electronic and static permittivities, Born charges and optical vibrations at Γ", "method": {"name": "the dielectric response, starting from the crystal as relaxed in r²SCAN+D3", "program": "our DFT code", "run_in": "r²SCAN+D3", "as_run": ["Our DFT code calculated the response to a field and the vibrations at Γ by perturbation theory in r²SCAN+D3, for the relaxed crystal. The k-mesh may be coarse for the vibrations. It wasn't refined further, since a small error in their forces would change the static permittivity by under 4%."], "by_quantity": ["birefringence: r²SCAN+D3, of the electrons alone, at long wavelengths; in size", "refractive index: r²SCAN+D3, of the electrons alone, at long wavelengths"], "in_general": "Perturbation theory gives the electronic permittivity and, except in most magnets, the Born charges. Where it can't take the ground state's functional, another stands in. Harmonic vibrations give the ions' part. Against measurements, r²SCAN's electronic permittivity was typically 5% off (HSE06's 2%), at worst 31% high or 66% low, and the top frequency 3%. Across 120 crystals, r²SCAN's static permittivity was typically 4% off below 20, and 21% above. Our DFT code gives the electrons' response and force constants. A repeat uses VASP. Our own scripts take slopes where runs give only forces or Berry phases, impose symmetry and sum rules, find the modes, and apply Gonze and Lee's formulas.", "caveats": ["In our tests r²SCAN's ε∞ was 7% above measurement in GaAs, but 29% in Cu₂O, whose band edge has d states."]}, "caution": "Some of these results are doubtful; see the notes after them.", "structure": {"cell": {"a": 6.489, "b": 8.276, "c": 8.571}, "sites": [["Cd", "8c", 0.0457, 0.1207, 0.1335], ["Sb", "8c", 0.1397, 0.574, 0.8967]], "relaxed_in": "r²SCAN+D3", "starting_structure": "a measured one from the Crystallography Open Database"}, "values": {"electronic_permittivity": 20.3, "static_permittivity": 28.9, "refractive_index": 4.506, "birefringence": 0.216, "lowest_optical_vibration_at_Γ_in_cm⁻¹": 28, "highest_vibration_at_Γ_without_the_longitudinal_shift_in_cm⁻¹": 176, "highest_vibration_at_Γ_with_the_longitudinal_shift_in_cm⁻¹": 176}, "notes_on_the_results": {"notes": ["Our DFT code calculated the response to a field and the vibrations at Γ by perturbation theory in r²SCAN+D3, for the relaxed crystal. The k-mesh may be coarse for the vibrations. It wasn't refined further, since a small error in their forces would change the static permittivity by under 4%.", "Electronic permittivity ε∞, with the ions held: 21.40 along a, 19.44 along b and 20.08 along c, with a mean of 20.30. Well below the gap and above the vibrations, the mean gives a refractive index of 4.506, and the birefringence is 0.216. In r²SCAN+D3, whose gaps are usually too narrow, the least direct gap is only 0.60 eV, so the index and the figures that follow from it may be too large. In our tests r²SCAN's ε∞ was 7% above measurement in GaAs, but 29% in Cu₂O, whose band edge has d states.", "Born charges in e, as means over directions: Cd +2.31 (principal values +1.66, +2.54 and +2.72), Sb −2.31 (principal values −3.07, −2.68 and −1.17).", "Static permittivity, with the ions free and the cell held: 29.6 along a, 29.4 along b and 27.7 along c, with a mean of 28.9. Of the 8.60 that the ions add to the mean, 2.26 comes from the vibration at 28 cm⁻¹ (kinetic energy 81% Cd and 19% Sb), 1.33 from that at 53 cm⁻¹ (61% Sb and 39% Cd) and 0.96 from that at 46 cm⁻¹ (68% Sb and 32% Cd). The polar vibrations' mean frequency, weighted by what each adds and taken over inverse squares, is 47 cm⁻¹.", "Optical vibrations at Γ, without the longitudinal shift, run from 28 to 176 cm⁻¹, and number 45. The lowest one's kinetic energy is 61% Cd and 39% Sb, and the highest one's 86% Sb and 14% Cd. With the field that a long polar wave brings, the polar vibrations reach 174 cm⁻¹ at most, so the highest frequency is still the 176 of one that isn't polar."], "on_the_method": {"caveats": ["In r²SCAN+D3, whose gaps are usually too narrow, the least direct gap is only 0.60 eV, so the index and the figures that follow from it may be too large."]}}, "run_times": {"this_calculation": ["Our DFT code, r²SCAN+D3 DFPT Γ-point phonons, permittivity and Born charges with their ground state (16 atoms, 96 k-points, 1,680-point k-mesh for the field's response in a reduced basis): 13 min on 32 vCPUs (AMD EPYC)."]}}